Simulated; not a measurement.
{"series": "Core levels after adsorption of the hydrides of group 15 on aminated monoclinic HfO₂(001), with 3.8 bridging NH₂ and 3.8 bridging OH per nm²", "what_changes": "the element", "about": "These values are gathered from the members' own records, and the series may have further members that aren't given here. A pair of members is compared in the methods that have both. The methods disagree on it if two put it in opposite orders, each by more than any stated margin, and it's otherwise too close to tell if one is within that margin. Signs are counted likewise. A percentage is null where the mean size is within the margin. Agreement between methods doesn't show that they're right.", "quantities": [{"quantity": "shift of the named atom's line from the free molecule's, in eV", "methods_and_checks": ["Plane-wave PAW DFT in VASP 6.6.1, as the difference of total energies with and without a core hole, corrected on a surface for the hole's periodic images. Each functional takes the same structure, which r²SCAN+rVV10 in our DFT code relaxed, mostly from a learned potential's proposal. Each element's binding energies are tied to one measured line, so the functionals' agreement on their size shows little, and it's their changes between members that test them. The runs have a frozen core, and on our test molecules r²SCAN's 2p shifts of Al, Si, P and S were on average 6 to 7% larger than all-electron PySCF's, by up to 0.6 eV, and some metals' were off by as large a share or more. A small shift whose initial- and final-state parts nearly cancel can be off by a larger one. A member with unlike atoms of an element gives the sort that its note names. Unless the quantity names an element, that atom can be of another element from one member to the next, as the one that binds comes first. Outside metals each face has its own zero, its vacuum level, so a change of binding energy between faces includes that of their potentials, and spectra wouldn't show it as it stands. Members can differ in their site and coverage, and their own records have the known errors."], "members": [{"member": "NH3", "note": "1s of N in NH3, bonded to 3 H, and to Hf of the surface; counted from free NH3's N bonded to 3 H; its sort is unchecked against measurements", "r²SCAN": -0.49, "HSE06": -0.45, "PBEsol": -0.59}, {"member": "PH3", "note": "2p3/2 of P in PH3, bonded to 3 H, and to Hf of the surface; counted from free PH3's P bonded to 3 H; its sort is unchecked against measurements", "r²SCAN": -0.94, "HSE06": -0.87, "PBEsol": -1.04}, {"member": "AsH3", "note": "3d5/2 of As in AsH3, bonded to 3 H, and to Hf of the surface; counted from free AsH3's As bonded to 3 H; its sort is unchecked against measurements", "r²SCAN": -1.09, "HSE06": -1.04, "PBEsol": -1.19}], "agreement": {"margin": 0.1, "all methods": {"on_each_member's_sign": {"agree": 3, "disagree": 0}, "on_each_pair's_order": {"agree": 3, "disagree": 0}}, "HSE06 against r²SCAN": {"on_each_member's_sign": {"agree": 3, "disagree": 0}, "on_each_pair's_order": {"agree": 3, "disagree": 0}, "mean_difference": 0.0533, "mean_absolute_difference_as_percent_of_the_mean_size": 6.3, "mean_absolute_difference_in_changes_between_members_as_percent_of_their_mean_size": 5.0}, "PBEsol against r²SCAN": {"on_each_member's_sign": {"agree": 3, "disagree": 0}, "on_each_pair's_order": {"agree": 3, "disagree": 0}, "mean_difference": -0.1, "mean_absolute_difference_as_percent_of_the_mean_size": 11.9, "mean_absolute_difference_in_changes_between_members_as_percent_of_their_mean_size": 0.0}}}, {"quantity": "shift from the substrate's own line, of a surface atom that the species has changed, in eV", "methods_and_checks": ["Plane-wave PAW DFT in VASP 6.6.1, as the difference of total energies with and without a core hole, corrected on a surface for the hole's periodic images. Each functional takes the same structure, which r²SCAN+rVV10 in our DFT code relaxed, mostly from a learned potential's proposal. Each element's binding energies are tied to one measured line, so the functionals' agreement on their size shows little, and it's their changes between members that test them. The runs have a frozen core, and on our test molecules r²SCAN's 2p shifts of Al, Si, P and S were on average 6 to 7% larger than all-electron PySCF's, by up to 0.6 eV, and some metals' were off by as large a share or more. A small shift whose initial- and final-state parts nearly cancel can be off by a larger one. A member with unlike atoms of an element gives the sort that its note names. Unless the quantity names an element, that atom can be of another element from one member to the next, as the one that binds comes first. Outside metals each face has its own zero, its vacuum level, so a change of binding energy between faces includes that of their potentials, and spectra wouldn't show it as it stands. Members can differ in their site and coverage, and their own records have the known errors."], "members": [{"member": "NH3", "note": "4f7/2 of surface Hf bonded to 5 O and N, and to N of the species; its sort is unchecked against measurements", "r²SCAN": -0.18, "HSE06": -0.19, "PBEsol": -0.17}, {"member": "PH3", "note": "4f7/2 of surface Hf bonded to 5 O and N, and to P of the species; its sort is unchecked against measurements", "r²SCAN": -0.23, "HSE06": -0.23, "PBEsol": -0.21}, {"member": "AsH3", "note": "4f7/2 of surface Hf bonded to 5 O and N, and to As of the species; its sort is unchecked against measurements", "r²SCAN": -0.22, "HSE06": -0.23, "PBEsol": -0.21}], "agreement": {"margin": 0.1, "all methods": {"on_each_member's_sign": {"agree": 3, "disagree": 0}, "on_each_pair's_order": {"agree": 0, "disagree": 0, "too_close_to_tell": 3}}, "HSE06 against r²SCAN": {"on_each_member's_sign": {"agree": 3, "disagree": 0}, "on_each_pair's_order": {"agree": 0, "disagree": 0, "too_close_to_tell": 3}, "mean_difference": -0.00667, "mean_absolute_difference_as_percent_of_the_mean_size": 3.2, "mean_absolute_difference_in_changes_between_members_as_percent_of_their_mean_size": null}, "PBEsol against r²SCAN": {"on_each_member's_sign": {"agree": 3, "disagree": 0}, "on_each_pair's_order": {"agree": 0, "disagree": 0, "too_close_to_tell": 3}, "mean_difference": 0.0133, "mean_absolute_difference_as_percent_of_the_mean_size": 6.3, "mean_absolute_difference_in_changes_between_members_as_percent_of_their_mean_size": null}}}]}